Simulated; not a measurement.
{"formula": "CaCuAs", "space_group": "P6_3/mmc", "property": "point defect", "of": {"defect": "Cu on Ca's site"}, "method": {"name": "HSE06 supercell at one k-point, with the atoms held where r²SCAN left them after a search in PBEsol, and corrected for its size", "program": "VASP 6.6.1, with our DFT code for the band gap and the permittivities, and pydefect 0.10.1 for the correction"}, "notes": ["Charges from +1 to −3 were calculated, in a supercell of 48 atoms whose images lie 10.7 Å apart. There, at one mean-value k-point, away from Γ, VASP relaxed 17 defect structures with PBEsol, and then, with r²SCAN, the best at each charge that the defect held. A relaxation stops, often at its first step in the second functional, once it is predicted to gain under 4 meV more in the first or 8 meV in the second, and that gain is counted. One that runs out of steps may have up to 50 meV left. The size correction (after Kumagai and Oba) uses a static permittivity of 20 to 22 by axis.", "Where Cu has a partly filled d or f shell, its levels are less sure, since its structures and spins come from semilocal functionals, and a hybrid too can misplace such a shell.", "A shallow level's depth isn't the hybrid's own, since the model takes its mass and permittivity from the study in r²SCAN."], "caution": "Some of these results are doubtful; see the notes after them.", "structure": {"cell": {"a": 4.158, "c": 7.945}, "sites": [["Ca", "2a", 0, 0, 0], ["Cu", "2c", "1/3", "2/3", 0.25], ["As", "2d", "1/3", "2/3", 0.75]], "relaxed_in": "r²SCAN", "starting_structure": "a calculated one from the Materials Project"}, "values": {"host_band_gap_eV": 0.52, "stable_charges": [0, -1], "transition_levels": [{"charges": "0/-1", "above_valence_band_eV": 0.0, "below_conduction_band_eV": 0.52, "kind": "shallow acceptor"}]}, "ground_state": {"method": "r²SCAN", "program": "our DFT code", "energy_above_hull_meV_per_atom": 0, "magnetic_order": "none"}, "notes_on_the_results": {"notes": ["VASP then ran HSE06 on two of the defect's structures and on the perfect cell, with the atoms held. Those are the states that were stable in r²SCAN or might become so, with any other spin that lay lowest in PBEsol but that neither of the two could hold, and the hybrid hasn't tested any other charge. The valence-band top is the perfect cell's highest level, moved by r²SCAN's step from its k-point to the true top, and the gap of 0.5 eV is HSE06's by our DFT code.", "As the Fermi level rises through the gap, the defect's charge goes from 0 to −1. (0/−1) is shallow: no deeper state of its hole was found, and a hydrogen-like model with a calculated band mass of 0.2 free-electron masses binds it by under 0.01 eV. No positive state was found to be stable in the gap.", "Counting from the valence-band top, the study from r²SCAN's energies, in the same gap, has (0/−1) shallow, under 0.01 eV from the valence-band top by a hydrogen-like model.", "At a charge of −1, it has 2 As at 2.45 Å, 4 Cu at 2.49 to 3.31 Å and 5 Ca at 3.00 to 4.13 Å, where Ca had 6 Cu at 3.12 Å, 6 As at 3.12 Å and 8 Ca at 3.97 to 4.16 Å (of which 3 Ca are now 4.84 to 5.33 Å away, 2 Cu are now 3.98 Å away and 4 As are now 3.36 to 4.09 Å away), and lies 1.2 Å off the site.", "In HSE06 some of the charge is in a band at a charge of 0, so that state is left out.", "These further numbers aren't settled. A state at a charge of 0 isn't counted, since some of the charge is in a band. If it is counted, then by HSE06's own states, at 0 and −1, (0/−1) lies 0.32 eV inside the valence band. The energy of so spread a hole depends on the cell. At its one k-point, the perfect crystal's highest filled level lies 0.62 eV below the valence-band top, and the hole gains up to 0.14 eV by exchange with itself.", "With so narrow a gap in r²SCAN the bands are far from parabolic, so the band mass is rough, and so is a shallow level's depth. Only the nearest neighbours are listed, so longer bonds may be left out.", "The remaining notes are on the crystal's structure and ground state.", "In r²SCAN, a gap as narrow as this crystal's is often half the real one, or less."], "on_the_method": {"known_error": "This sort of defect wasn't checked systematically, but donors' levels deeper than 0.1 eV were 0.3 eV from measured ones on average, and anion vacancies' 0.5 eV."}}, "run_times": {"this_property": ["Our DFT code, r²SCAN single point (6 atoms, 108 k-points): 4 s on 4 vCPUs (AMD EPYC).", "Our DFT code, HSE06 single point with band energies (6 atoms, 196 k-points, bands at 2 k-points): 40 s on 16 vCPUs (AMD EPYC).", "Our DFT code, r²SCAN single point with band energies (6 atoms, 196 k-points, bands at 4 k-points): 6 s on 4 vCPUs (AMD EPYC).", "Our DFT code, r²SCAN DFPT Γ-point phonons, permittivity and Born charges with their ground state (6 atoms, 256 k-points, further k-points of its own for the field's response): 41 s on 16 vCPUs (AMD EPYC).", "pydefect, finite-size charge corrections, 16 runs: 2 to 3 s each on 4 vCPUs, summing to 44 s.", "Its runs, timed or not, include those on the perfect crystal, and the semilocal search for the defect's structures."]}}